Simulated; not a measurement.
{"formula": "Ca5MgSe6", "space_group": "C2/m", "property": "infrared spectrum", "method": {"name": "r²SCAN+rVV10, from the harmonic vibrations at Γ and the Born charges, with the response to a field in r²SCAN", "program": "dft", "known_error": "In our tests of r²SCAN on 200 measured infrared and Raman lines of 41 crystals, half of the frequencies were within 1.6% and nine in ten within 7%, soft ones worst, but no intensity was compared with a measurement."}, "notes": ["By symmetry, the optical modes are 7Ag + 8Bg, seen in Raman spectra alone; and 7Au + 11Bu, seen in infrared spectra alone.", "Only a few kinds of bond are examined in naming a mode's motion, so it may also stretch others.", "The lines are at their harmonic, transverse frequencies. Stability away from Γ wasn't calculated. Intensities are areas, averaged over directions and for a mole of the formula as it's written. A relative one has the largest as 100, and is null where symmetry forbids the line. Brackets give the direction of the field that is absorbed. Only the main shares of the kinetic energy are given.", "The remaining notes are on the crystal's structure and ground state.", "The gap in r²SCAN+rVV10 is typically 20 to 30% too narrow, by our tests."], "caution": "Some of these results are doubtful; see the notes after them.", "values": {"infrared_active_lines": 18, "strongest_line_cm-1": 190, "its_intensity_km_per_mol": 749, "total_intensity_km_per_mol": 3935, "highest_polar_longitudinal_frequency_cm-1": 279, "lines": [{"frequency_cm-1": 98, "symmetry": "Bg", "relative_intensity": null, "raman_active": true, "kinetic_energy": "Se 95%", "motion": "stretches Mg–Se antisymmetrically"}, {"frequency_cm-1": 101, "symmetry": "Ag", "relative_intensity": null, "raman_active": true, "kinetic_energy": "Se 94%", "motion": "stretches Mg–Se antisymmetrically"}, {"frequency_cm-1": 114, "symmetry": "Bg", "relative_intensity": null, "raman_active": true, "kinetic_energy": "Se 72%, Ca 28%"}, {"frequency_cm-1": 116, "symmetry": "Bu (⊥ b)", "relative_intensity": 1, "raman_active": false, "kinetic_energy": "Se 72%, Ca 28%", "motion": "bends MgSe₆ groups"}, {"frequency_cm-1": 117, "symmetry": "Bu (⊥ b)", "relative_intensity": 0, "raman_active": false, "kinetic_energy": "Se 73%, Ca 22%", "motion": "bends MgSe₆ groups"}, {"frequency_cm-1": 119, "symmetry": "Au (∥ b)", "relative_intensity": 2, "raman_active": false, "kinetic_energy": "Se 80%, Ca 18%", "motion": "bends MgSe₆ groups"}, {"frequency_cm-1": 120, "symmetry": "Bu (⊥ b)", "relative_intensity": 5, "raman_active": false, "kinetic_energy": "Se 85%", "motion": "bends MgSe₆ groups"}, {"frequency_cm-1": 120, "symmetry": "Bg", "relative_intensity": null, "raman_active": true, "kinetic_energy": "Se 76%, Ca 24%", "motion": "turns MgSe₆ groups"}, {"frequency_cm-1": 121, "symmetry": "Ag", "relative_intensity": null, "raman_active": true, "kinetic_energy": "Se 77%, Ca 23%"}, {"frequency_cm-1": 128, "symmetry": "Bg", "relative_intensity": null, "raman_active": true, "kinetic_energy": "Se 88%", "motion": "turns MgSe₆ groups"}, {"frequency_cm-1": 139, "symmetry": "Ag", "relative_intensity": null, "raman_active": true, "kinetic_energy": "Se 97%", "motion": "stretches Mg–Se symmetrically"}, {"frequency_cm-1": 144, "symmetry": "Au (∥ b)", "relative_intensity": 23, "raman_active": false, "kinetic_energy": "Se 70%, Mg 18%", "motion": "bends MgSe₆ groups"}, {"frequency_cm-1": 146, "symmetry": "Ag", "relative_intensity": null, "raman_active": true, "kinetic_energy": "Se 94%"}, {"frequency_cm-1": 148, "symmetry": "Bu (⊥ b)", "relative_intensity": 37, "raman_active": false, "kinetic_energy": "Mg 72%, Ca 19%", "motion": "stretches Mg–Se antisymmetrically"}, {"frequency_cm-1": 150, "symmetry": "Au (∥ b)", "relative_intensity": 1, "raman_active": false, "kinetic_energy": "Se 93%", "motion": "bends MgSe₆ groups"}, {"frequency_cm-1": 156, "symmetry": "Bu (⊥ b)", "relative_intensity": 4, "raman_active": false, "kinetic_energy": "Ca 54%, Mg 40%"}, {"frequency_cm-1": 157, "symmetry": "Au (∥ b)", "relative_intensity": 5, "raman_active": false, "kinetic_energy": "Ca 43%, Mg 37%, Se 19%"}, {"frequency_cm-1": 157, "symmetry": "Bu (⊥ b)", "relative_intensity": 87, "raman_active": false, "kinetic_energy": "Ca 50%, Mg 27%, Se 23%"}, {"frequency_cm-1": 166, "symmetry": "Ag", "relative_intensity": null, "raman_active": true, "kinetic_energy": "Se 96%", "motion": "bends MgSe₆ groups"}, {"frequency_cm-1": 169, "symmetry": "Bg", "relative_intensity": null, "raman_active": true, "kinetic_energy": "Ca 82%, Se 18%"}, {"frequency_cm-1": 170, "symmetry": "Au (∥ b)", "relative_intensity": 58, "raman_active": false, "kinetic_energy": "Ca 50%, Se 29%, Mg 21%"}, {"frequency_cm-1": 181, "symmetry": "Bu (⊥ b)", "relative_intensity": 14, "raman_active": false, "kinetic_energy": "Ca 74%, Se 24%"}, {"frequency_cm-1": 187, "symmetry": "Bg", "relative_intensity": null, "raman_active": true, "kinetic_energy": "Ca 83%, Se 17%"}, {"frequency_cm-1": 190, "symmetry": "Bu (⊥ b)", "relative_intensity": 100, "raman_active": false, "kinetic_energy": "Ca 60%, Se 26%"}, {"frequency_cm-1": 199, "symmetry": "Ag", "relative_intensity": null, "raman_active": true, "kinetic_energy": "Ca 68%, Se 32%"}, {"frequency_cm-1": 201, "symmetry": "Au (∥ b)", "relative_intensity": 84, "raman_active": false, "kinetic_energy": "Ca 65%, Se 33%"}, {"frequency_cm-1": 207, "symmetry": "Bu (⊥ b)", "relative_intensity": 81, "raman_active": false, "kinetic_energy": "Ca 66%, Se 34%"}, {"frequency_cm-1": 215, "symmetry": "Bg", "relative_intensity": null, "raman_active": true, "kinetic_energy": "Ca 72%, Se 28%"}, {"frequency_cm-1": 216, "symmetry": "Ag", "relative_intensity": null, "raman_active": true, "kinetic_energy": "Ca 90%"}, {"frequency_cm-1": 218, "symmetry": "Bu (⊥ b)", "relative_intensity": 20, "raman_active": false, "kinetic_energy": "Ca 76%"}, {"frequency_cm-1": 222, "symmetry": "Au (∥ b)", "relative_intensity": 3, "raman_active": false, "kinetic_energy": "Ca 80%"}, {"frequency_cm-1": 222, "symmetry": "Bg", "relative_intensity": null, "raman_active": true, "kinetic_energy": "Ca 93%"}, {"frequency_cm-1": 269, "symmetry": "Bu (⊥ b)", "relative_intensity": 0, "raman_active": false, "kinetic_energy": "Ca 84%, Mg 16%"}]}, "structure": {"cell": {"a": 7.151, "b": 12.388, "c": 7.148, "beta": 109.49}, "sites": [["Ca", "2a", 0, 0, 0], ["Ca", "4g", 0, 0.3319, 0], ["Ca", "4h", 0, 0.1663, 0.5], ["Mg", "2d", 0, 0.5, 0.5], ["Se", "4i", 0.2591, 0, 0.7428], ["Se", "8j", 0.2426, 0.3386, 0.7437]], "relaxed_in": "r²SCAN+rVV10", "starting_structure": "a calculated one from the Alexandria database"}, "ground_state": {"method": "r²SCAN+rVV10", "program": "dft", "energy_above_hull_meV_per_atom": 19, "magnetic_order": "none"}, "notes_on_the_results": {"notes": ["The second strongest line, at 157 cm⁻¹, is 87% as strong as the strongest, so a small error could make them change places.", "The Born charges, as means over directions and each element's atoms, are 2.33 for Ca, 2.46 for Mg and −2.35 for Se."]}, "run_times": {"this_property": ["r²SCAN+rVV10 finite-difference Γ-point phonons with their ground state (12 atoms, 36 k-points): 97 s on 16 vCPUs (Intel Xeon).", "r²SCAN DFPT permittivity and Born charges with their ground state (12 atoms, 36 k-points, further k-points of its own for the field's response): 35 s on 16 vCPUs (AMD EPYC).", "Together these used 35 vCPU-minutes."]}}